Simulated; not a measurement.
{"formula": "ZnGa8Al2", "space_group": "P4/mmm", "property": "orbital make-up of the electronic states", "method": {"name": "r²SCAN, with Löwdin's projections of the states", "program": "our DFT code", "known_error": "In our tests on 61 crystals, our DFT code and VASP agreed within 0.05 eV on a centre and 1 point on a share nine times in ten, but another choice of orbitals often changes a share by 10 to 60% of itself, and typically moves a centre by 0.1 eV, or by 0.3 for an early metal's d and 0.7 for a metal's p."}, "notes": ["Our DFT code projects the states on free atoms' orbitals, made orthogonal by Löwdin's method, and our own script averages over energy, so counts and shares are approximate.", "A shell's centre is the mean energy of the middle 80% of its filled states, over all its element's atoms, and its marks are the means around their 10% and 90% points. Its count includes its share of the bonds, so a formally empty shell has one too.", "In our tests against measurement (in arXiv:1505.05245 and arXiv:2007.11150), r²SCAN put the d states of Zn and Cd 1.6 to 3.2 eV too high.", "Energies are from the Fermi level, and states are counted down to −17 eV. A shell may have gaps between its marks, so its centre is a mean and needn't be a level. Weight in a distant band can pull a mark far out, and the centre too.", "Densities of states are of both spins, and are converged to about 5%, except beside narrow peaks and in dips. Those at the Fermi level are averaged over about 0.1 eV, so beside a steep edge they take in its tail.", "The rest of the states lies in shells that aren't named, such as most elements' outer s, or in no orbital, as between the atoms. Most metals' empty p shells aren't projected on, so their neighbours' counts and shares take in part of that weight."], "caution": "The crystal's structure or ground state is in some doubt; see the notes after the results.", "structure": {"cell": {"a": 4.431, "c": 9.919}, "sites": [["Zn", "1a", 0, 0, 0], ["Ga", "2e", 0, 0.5, 0.5], ["Ga", "2h", 0.5, 0.5, 0.3089], ["Ga", "4i", 0, 0.5, 0.1435], ["Al", "2g", 0, 0, 0.3236]], "relaxed_in": "r²SCAN", "starting_structure": "a calculated one from the Alexandria database"}, "values": {"filled_shells": {"Zn 3d": {"electrons_per_atom": 9.9, "centre_eV": -8.1, "lower_mark_eV": -8.4, "upper_mark_eV": -7.7}, "Ga 4s": {"electrons_per_atom": 1.2, "centre_eV": -5.5, "lower_mark_eV": -10.1, "upper_mark_eV": -1.1}, "Ga 4p": {"electrons_per_atom": 2.0, "centre_eV": -4.27, "lower_mark_eV": -9.2, "upper_mark_eV": -0.7}, "Al 3p": {"electrons_per_atom": 1.7, "centre_eV": -5.11, "lower_mark_eV": -9.8, "upper_mark_eV": -0.9}}, "states_at_the_fermi_level_per_eV_per_atom": 0.37, "mean_states_per_eV_per_atom_in_ranges_from_the_fermi_level": {"−1.5 to 0 eV": 0.36, "−0.3 to 0 eV": 0.35, "0 to 0.3 eV": 0.36, "0 to 1.5 eV": 0.38}, "shares_at_the_fermi_level_percent": {"Ga 4p": 55, "Ga 4s": 22, "Al 3p": 10, "the rest": 13}, "states_at_the_fermi_level_per_eV_per_atom_of_its_element": {"Zn 3d": 0.014, "Ga 4s": 0.11, "Ga 4p": 0.28, "Al 3p": 0.21}}, "ground_state": {"method": "r²SCAN", "program": "our DFT code", "energy_above_hull_meV_per_atom": 154, "magnetic_order": "none"}, "notes_on_the_results": {"notes": ["Within 1.5 eV of the Fermi level the density of states, per eV and atom and averaged over about 0.1 eV, is highest (0.41) at +0.85 eV. Within 1.5 eV of the Fermi level it is lowest (0.33) at −0.70 eV.", "The remaining notes are on the crystal's structure and ground state.", "Started from a learned potential's guess instead, DFT relaxes the crystal into another form, with space group P4/mmm and 17.48 Å³ per atom, which is 35 meV per atom lower, and which the energy above the hull doesn't count."]}, "run_times": {"this_property": ["Our DFT code, r²SCAN single point with density of states (11 atoms, 256 k-points, 1,575-point k-mesh for the density of states): 11 s on 16 vCPUs (AMD EPYC)."]}}